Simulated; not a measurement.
{"step": "(CH3)3CNH2* → (CH3)3CNH* + H*", "face": "Mo(321)", "about": "Part of a network of reactions for the thermal atomic layer deposition of Mo on itself. The slab was cut from the crystal at rev-vdW-DF2's lattice (a = 3.149 Å), and is 8.2 Å thick, with its lowest 45% of atoms held. It has narrow (110) terraces, between close-packed steps. In rev-vdW-DF2's tests of this slab with Cl, CO and an adatom, a finer k-mesh than the energies' moved an energy of adsorption by up to 0.02 eV (0.9%), a wider cell (where the site was the same) by 0.010 eV (0.5%), and more held layers by 0.007 eV (0.4%), where the percentages are of those energies' mean size.", "method": "Plane-wave PAW DFT in our DFT code. rev-vdW-DF2 made the structures and vibrations, from starts that learned potentials proposed, and r²SCAN+rVV10, optB88-vdW and RPBE are single points on those structures. optB88-vdW is close kin to rev-vdW-DF2, so their agreement shows little, and RPBE has no dispersion, so it binds large fragments too weakly. A star marks what is adsorbed. Each fragment is alone in its cell on a clean face, where a film that grows is crowded and rough. Energies are electronic, with no zero-point energy unless they say so. The slab is Mo66, with its lowest 30 atoms held, in a cell of 1.11 nm² by 27.5 Å, with a dipole correction. Its k-mesh is 2×2 shifted for structures and 3×3 for energies, which are extrapolated from a Gaussian smearing of 0.2 eV. Each energy had a search for lower electronic states. rev-vdW-DF2's also tested for a magnet, and the other methods have spin only where it found one. Wavenumbers are with the slab held still, so by the reduced mass the stretch of a bond to one of its atoms is too low, by up to about half where that atom is much the lighter. Reactants and products are each at their lowest found, and apart, from runs that aren't among those timed here. Free molecules and solids were relaxed in rev-vdW-DF2 too, in cells and meshes of their own, and each method has one cutoff for them and the slab. Atoms count as bonded within 1.22 times the sum of their covalent radii plus 0.1 Å, and hollows of different stacking aren't told apart.", "search": "The learned potential PET-MAD began 18 scans and 40 guesses with the bonds half made, and refined the lowest, which it also tried at 24 other places. Another learned potential climbed from 32 copies of the lowest tops. DFT tried 4 of the lowest paths, and a lower one may exist. Moves between sites and conformers are taken to be faster than the step. One calculator jumped between all these structures, which is the likely cause of any warning on its trajectory's energy.", "known_errors": ["Against 15 barriers of small molecules on Ru, Rh, Ir and NiAl, derived from measurements (three are those of functionals that match molecular beams, one of them RPBE), the mean absolute error was 0.41 eV (46% of the mean size) in rev-vdW-DF2, 0.50 (55%) in r²SCAN+rVV10, 0.35 (39%) in optB88-vdW and 0.16 (18%) in RPBE. On average rev-vdW-DF2 put the 7 from the gas 0.56 eV (77%) too low, the 5 splittings on the surface 0.29 eV (31%) too low and the 3 recombinations 0.28 eV (22%) too high. In rev-vdW-DF2, 29 differences between them of over 0.2 eV (0.87 on average) were 58% off, and 86% had the right sign. So rev-vdW-DF2 missed our pass mark (0.2 eV and 25%, with differences under 50% off and 85% right in sign). RPBE met it. Trends between faces are barely tested. No measured case had a halogen, a precursor or a large ligand, or was on Mo or a silicide.", "A random 162 steps were searched again on PET-MAD alone, about three times as hard and from another seed. In rev-vdW-DF2 its top was over 0.1 eV lower (about 14% of a typical barrier) in 24, and that much higher in 11. Only 10 of the lower ones were converged saddles that lead to the products, and those were at most 0.5 eV lower.", "As a test of the program alone, VASP made r²SCAN+rVV10 single points on the same structures for 1099 steps of smaller fragments without spin. Its barriers differed from our DFT code's by a mean 0.004 eV (0.6% of their mean size), and by at most 0.03."], "outcome": "The top is a saddle that was converged on DFT's forces, with a negative curvature along its mode. DFT relaxations from its two sides gave the structures before and after it. Those could stop at 0.05 eV/Å, so either may be a shelf and no true minimum.", "top_above_the_reactants_eV": {"rev-vdW-DF2": 0.69, "r²SCAN+rVV10": 0.71, "optB88-vdW": 0.7, "RPBE": 0.72, "range": "0.03 eV, 4% of their mean size (0.02 eV without RPBE)"}, "top_above_the_free_molecule_eV": {"rev-vdW-DF2": -0.87, "r²SCAN+rVV10": -1.05, "optB88-vdW": -0.89, "RPBE": 0.11, "range": "1.16 eV, 159% of their mean size (0.18 eV without RPBE)", "signs": "differ, but only by RPBE's"}, "reaction_energy_eV": {"rev-vdW-DF2": -1.19, "r²SCAN+rVV10": -1.31, "optB88-vdW": -1.23, "RPBE": -1.19, "range": "0.12 eV, 10% of their mean size (0.12 eV without RPBE)", "signs": "agree"}, "rates": {"about": "By transition-state theory, at kT/h over the highest in free energy of the top and the two sides, with no tunnelling, diffusion or count of equivalent paths. Where two fragments meet, a constant is per site, and is to be multiplied by both coverages. The adsorbate's atoms vibrate harmonically on a rigid slab, with imaginary modes and those under 50 cm⁻¹ raised to that, which understates the entropy of what is loosely bound.", "°C": [200, 300, 400], "forward": {"rev-vdW-DF2_zero_point_change_to_the_top_eV": -0.18, "rev-vdW-DF2_prefactor_over_the_top_at_300_°C_per_s": "1.0e+13", "log10_rate_constant_per_s": {"rev-vdW-DF2": [7.5, 8.5, 9.3], "r²SCAN+rVV10": [7.2, 8.3, 9.1], "optB88-vdW": [7.4, 8.4, 9.2], "RPBE": [7.1, 8.2, 9.0], "range": [0.4, 0.3, 0.3], "range_without_RPBE": [0.3, 0.2, 0.2]}}, "backward": {"rev-vdW-DF2_zero_point_change_to_the_top_eV": -0.02, "rev-vdW-DF2_prefactor_over_the_top_at_300_°C_per_s": "8.7e+12", "log10_rate_constant_per_s": {"rev-vdW-DF2": [-7.0, -3.5, -1.0], "r²SCAN+rVV10": [-8.4, -4.7, -2.0], "optB88-vdW": [-7.5, -3.9, -1.3], "RPBE": [-7.3, -3.7, -1.2], "range": [1.4, 1.2, 1.0], "range_without_RPBE": [1.4, 1.2, 1.0]}}, "from_the_gas": {"about": "Of an ideal gas that is trapped at every collision, and then either leaves or takes this step, on 15 sites a nm².", "collisions_per_site_and_s_at_10_Pa": [9400.0, 8600.0, 7900.0], "log10_chance_per_collision": {"rev-vdW-DF2": [0.0, 0.0, 0.0], "r²SCAN+rVV10": [0.0, 0.0, 0.0], "optB88-vdW": [0.0, 0.0, 0.0], "RPBE": [-4.5, -4.4, -4.3], "range": [4.5, 4.4, 4.3], "range_without_RPBE": [0.0, 0.0, 0.0]}}}, "in_rev-vdW-DF2": {"apart": {"(CH3)3CNH2*": "N to 1 Mo", "(CH3)3CNH*": "N to 2 Mo", "H*": "H to 2 Mo"}, "along_the_path": {"before": {"eV_against_the_top_on_the_structures_mesh": -0.66, "parting_N14–H16_Å": 1.03, "bonded": "N to 1 Mo"}, "top": {"eV_against_the_top_on_the_structures_mesh": 0.0, "parting_N14–H16_Å": 1.39, "bonded": "N to 2 Mo; H to 1 Mo"}, "after": {"eV_against_the_top_on_the_structures_mesh": -1.91, "parting_N14–H16_Å": 2.85, "bonded": "N to 2 Mo; H to 2 Mo"}}, "at_the_top": {"bonds_to_the_slab_Å": {"N14–Mo(s)": [2.25, 2.28], "H16–Mo(s)": [1.83]}, "own_bonds_Å": {"C1–C5": 1.53, "C5–C6": 1.53, "C5–C10": 1.53, "C5–N14": 1.52}, "bader_charge_e": -0.3, "bader_charges_e": {"C1": 0.01, "C5": 0.3, "C6": 0.01, "C10": 0.01, "N14": -1.03}, "work_function_eV": {"clean": 4.45, "with_it": 3.62}, "d_band_centre_of_the_bonded_atoms_when_clean_eV": -0.15, "largest_move_of_a_slab_atom_Å": 0.13, "wavenumbers_cm-1": "1252i 40 54 64 127 165 220 230 282 286 351 357 431 461 521 610 735 850 902 913 934 989 1015 1051 1149 1167 1214 1294 1349 1350 1378 1416 1417 1422 1441 1450 1453 1639 2900 2911 2935 2975 2978 2999 3007 3008 3016 3269", "structure_Å": "C1 0.00 0.00 3.04; H2 0.59 -0.86 2.67; H3 -0.44 -0.26 4.01; H4 -0.82 0.17 2.32; C5 0.87 1.24 3.17; C6 1.99 1.01 4.19; H7 1.57 0.81 5.19; H8 2.65 1.89 4.27; H9 2.61 0.14 3.91; C10 0.03 2.46 3.58; H11 -0.77 2.64 2.84; H12 -0.44 2.28 4.56; H13 0.65 3.37 3.65; N14 1.49 1.56 1.83; H15 2.13 2.37 1.95; H16 2.49 0.59 1.82; Mo(s) 0.21 2.25 0.11; Mo(s) 2.16 0.32 0.03"}}, "notes": ["No barrier was sought between the gas and its adsorbed state."], "run_times": ["a search for a fragment's poses with the learned potential PET-MAD (82 atoms): 595 s on 16 vCPUs (AMD EPYC).", "a search for a step's saddles with the learned potential PET-MAD (82 atoms): 1,175 s on 16 vCPUs (AMD EPYC).", "rev-vdW-DF2 search for a saddle and its ends in our DFT code, with the learned potential PET-MAD choosing the steps, 2 runs (82 atoms): 858 to 1,226 s each on 16 vCPUs (AMD EPYC).", "rev-vdW-DF2 relaxation of a slab in our DFT code (66 atoms): 29 s on 16 vCPUs (AMD EPYC).", "rev-vdW-DF2 single point on a slab in our DFT code, with a search for lower electronic states, 3 runs (66 to 82 atoms): 27 to 398 s each on 16 vCPUs (AMD EPYC).", "r²SCAN+rVV10 single point on a slab in our DFT code, with a search for lower electronic states, 2 runs (66 to 82 atoms): 185 to 599 s each on 16 vCPUs (AMD EPYC, Intel Xeon).", "optB88-vdW single point on a slab in our DFT code, with a search for lower electronic states, 2 runs (66 to 82 atoms): 40 to 102 s each on 16 vCPUs (AMD EPYC, Intel Xeon).", "RPBE single point on a slab in our DFT code, with a search for lower electronic states, 2 runs (66 to 82 atoms): 35 to 64 s each on 16 vCPUs (AMD EPYC).", "searches for saddles and their ends with a learned potential, and not DFT (82 atoms): 23 s on one shared H100.", "rev-vdW-DF2 force constants of an adsorbate by finite differences in our DFT code, 3 runs (82 atoms): 527 to 1,535 s each on 16 vCPUs (AMD EPYC, Intel Xeon)."]}